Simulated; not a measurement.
{"formula": "Y2V4Si3C3", "space_group": "C2/c", "property": "Bader charges", "method": {"name": "r²SCAN, with Bader's analysis of the density", "program": "our DFT code", "known_error": "In our tests on over 100 crystals, our DFT code's and VASP's mean charges of an element differed by 0.01 e in the median, and by about 0.3 e at most, in perchlorates, where our DFT code's match a calculation with all the electrons."}, "notes": ["Sites are numbered by element in the order of the structure's list, and are given only where an element's atoms differ by 0.05 e or more.", "A Bader charge is not an oxidation state: in a salt it's usually smaller, and in an alloy it also counts how the atoms share the space.", "Our own script averages the atoms' charges, and gives any maximum of the density on a bond between two like atoms of a non-metal or metalloid to those atoms.", "Electrons between the atoms, as in an electride, count as an atom's unless the density has a maximum there."], "caution": "The crystal's structure or ground state is in some doubt; see the notes after the results.", "values": {"mean_charges_e": {"Y": 1.63, "V": 1.25, "Si": -0.95, "C": -1.8}, "charges_of_unlike_sites_e": {"C1": -1.85, "C2": -1.77}, "mean_basin_volumes_Å3": {"Y": 13.6, "V": 9.5, "Si": 19.3, "C": 11.9}}, "structure": {"cell": {"a": 9.227, "b": 5.307, "c": 13.355, "beta": 103.72}, "sites": [["Y", "8f", 0.0379, 0.0796, 0.8791], ["V", "8f", 0.1111, 0.4046, 0.0783], ["V", "8f", 0.2284, 0.424, 0.4216], ["Si", "4e", 0, 0.4234, 0.25], ["Si", "8f", 0.2478, 0.161, 0.2515], ["C", "4c", 0.25, 0.25, 0], ["C", "8f", 0.0897, 0.2691, 0.5]], "relaxed_in": "r²SCAN", "starting_structure": "a calculated one from the Open Quantum Materials Database"}, "ground_state": {"method": "r²SCAN", "program": "our DFT code", "energy_above_hull_meV_per_atom": 103, "magnetic_order": "ferromagnetic", "kind_of_order_is_decided_in_this_method": false}, "notes_on_the_results": {"notes": ["The remaining notes are on the crystal's structure and ground state.", "The magnetic order is undecided, since the lowest states are too close to rank with confidence. DFT often gives a metal weak moments that the real one lacks, so this one's may not be real."]}, "run_times": {"this_property": ["Our DFT code, r²SCAN single point with Bader charges (24 atoms, 288 k-points, spin-polarised): 2.8 min on 16 vCPUs (Intel Xeon)."]}}